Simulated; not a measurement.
{"formula": "SrPtIn", "space_group": "Pnma", "property": "dilute substitutional solute", "of": {"solute": "S"}, "method": {"name": "r²SCAN supercell, relaxed in a fixed cell and corrected for its strain", "program": "dft", "known_error": "In pure non-magnetic metals, plain r²SCAN missed 22 measured heats of solution by 0.13 eV on average and up to 0.5, 32 changes of volume by 0.6 Å³ and up to 3.8, with transition metals' the worst, and 18 bindings with a vacancy by 0.07 eV and up to 0.2, and all three heats at saturation were 0.3 to 0.7 eV too high; no compound was checked."}, "notes": ["One atom of S took the place of one of Pt or In or Sr in a supercell of 48 atoms that repeats every 11.4 Å, and the atoms were relaxed in the fixed cell. Each of three unlike sites was calculated.", "The values leave out spin–orbit coupling."], "structure": {"cell": {"a": 7.623, "b": 4.53, "c": 8.514}, "sites": [["Sr", "4c", 0.0304, 0.25, 0.1786], ["Pt", "4c", 0.2784, 0.25, 0.8795], ["In", "4c", 0.1463, 0.25, 0.5654]], "relaxed_in": "r²SCAN", "starting_structure": "a calculated one from the Materials Project"}, "values": {"replaces": "Pt", "heat_of_solution_from_its_element_eV": -2.31, "chemical_potential_of_the_replaced_atom_for_that_heat_from_its_element_eV": -1.48, "heat_of_solution_at_saturation_eV": 2.01, "change_of_volume_Å3_per_solute_atom": 7.5}, "ground_state": {"method": "r²SCAN", "program": "dft", "energy_above_hull_meV_per_atom": 0, "magnetic_order": "none"}, "notes_on_the_results": {"notes": ["Its heat of solution on Pt is −2.31 eV, counted from orthorhombic S₈ (space group Fddd), so dissolving it gives off heat. That is for the growth of the host that favours the solute most, with a chemical potential, counted from the element at 0 K, of −1.48 eV for Pt, in equilibrium with solid Sr₂Pt₂In from the Materials Project and solid SrIn₂ from the Materials Project. The heat would be −1.47 eV on In and 0.07 eV on Sr, in the growth that favours each. So those differences needn't be site preferences. The S prefers the site of Pt to that of In by 0.84 eV where the host is grown poorest in Pt or In, and the site of Pt to that of In by 0.26 eV where it is poorest in Sr. At saturation the heat on Pt is 2.01 eV, with chemical potentials, counted from the elements at 0 K, of −3.78 eV for S and −0.95 eV for Pt, in equilibrium with solid SrPtIn₂ from the Materials Project and solid SrS from the Materials Project. The higher the heat at saturation, the less dissolves.", "With the S on Pt, relaxing moves the nearest atoms: 4 In by 0.22 Å outwards on average; 5 Sr by up to 0.11 Å inwards. The S ends 0.37 Å off the site, and as nearest neighbours has 4 In at 2.80 to 3.35 Å and 5 Sr at 3.07 to 3.14 Å. By the cell's stress and the host's bulk modulus, each atom of S would swell the crystal by 7.5 Å³, or 31% of a mean atom's volume. This state has no moments, and no run started with one on the solute.", "On In the S would change the volume by +1.8 Å³, ends 0.80 Å off the site, and has 1 Pt at 2.47 Å and 2 Sr at 2.96 Å. On Sr it would change the volume by −4.8 Å³, ends 1.30 Å off the site, and has 2 Pt at 2.57 Å, 1 In at 2.60 Å and 1 Sr at 3.07 Å.", "No site between the atoms was calculated. Each cell was relaxed again after the S had been pushed 0.3 Å off its place, so that no symmetry could hold it. That gained no more than 0.02 eV. A lower form may still have been missed. Zero-point motion and the entropy of vibrations are left out."]}, "run_times": {"this_property": ["Choice of a supercell: 3 s on 16 vCPUs (Intel Xeon).", "r²SCAN single point, 9 runs: from 13 s (12 atoms, 500 k-points) to 2.8 min (48 atoms, 5×5×5 k-mesh) on 16 vCPUs (AMD EPYC), summing to 12 min.", "r²SCAN relaxation in a fixed cell, 9 runs (48 atoms, 16 k-points): from 41 s (4 steps) to 90 s (10 steps) on 16 vCPUs (AMD EPYC), summing to 9.6 min.", "Together these used 5.7 vCPU-hours.", "Its runs, timed or not, include those on the perfect crystal, but not any shared ones behind its elements' energies and its competing phases."]}}